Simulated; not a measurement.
{"formula": "InAlN2", "space_group": "I-42d", "property": "point defect", "of": {"defect": "Ni on In's site"}, "method": {"name": "r²SCAN supercell at one k-point, searched from several starting structures in PBEsol, corrected for its size, and set against HSE06's band edges", "program": "VASP 6.6.1, with our DFT code for the band edges and the permittivity, and pydefect 0.10.1 for the correction", "known_error": "Twenty-nine levels of Ti to Cu, nearly all in tetrahedral semiconductors, were 0.2 eV from measured ones on average, but both in gaps of over 3.5 eV were 0.8 too high; formation energies were 0.5 eV off for Schottky and Frenkel pairs, nearly all in halides, and a like calculation of neutral oxygen vacancies was 0.8 eV off."}, "notes": ["Charges from +3 to −3 were calculated, in a supercell of 80 atoms whose images lie 10.3 Å apart. There, at one mean-value k-point, away from Γ, VASP relaxed 32 defect structures with PBEsol, and then, with r²SCAN, the best at each charge that the defect held. A relaxation stops, often at its first step in the second functional, once it is predicted to gain under 4 meV more in the first or 8 meV in the second, and that gain is counted. One that runs out of steps may have up to 50 meV left. The size correction (after Kumagai and Oba) uses a static permittivity of 10.1 to 10.4 by axis.", "The remaining notes are on the crystal's structure and ground state.", "The gap in r²SCAN is typically 20 to 30% too narrow, by our tests."], "caution": "Some of these results are doubtful; see the notes after them.", "values": {"host_band_gap_eV": 2.54, "stable_charges": [2, 1, 0, -1], "transition_levels": [{"charges": "+2/+1", "above_valence_band_eV": 0.02, "below_conduction_band_eV": 2.52}, {"charges": "+1/0", "above_valence_band_eV": 0.53, "below_conduction_band_eV": 2.0}, {"charges": "0/-1", "above_valence_band_eV": 2.03, "below_conduction_band_eV": 0.5}], "formation_energy_with_fermi_level_at_valence_band_top_eV": {"+3": 2.5, "+2": 2.19, "+1": 2.21, "0": 2.75, "-1": 4.78}, "formation_energy_with_fermi_level_in_mid_gap_eV": 2.75, "growth_for_these_energies": {"chemical_potentials_from_elements_at_0_K_eV": {"Ni": -0.61, "In": 0.0}, "in_equilibrium_with": ["the phases into which the crystal would decompose, in its place", "elemental In", "solid AlN from the Materials Project", "solid Ni₃In₇ from the Materials Project"]}, "unpaired_electrons": {"+2": 1, "+1": 2, "0": 3, "-1": 2}, "capture_of_a_carrier": {"charge_before": 1, "captures": "electron", "zero_phonon_line_eV": 2.0, "relaxation_energy_eV": 0.42, "mean_phonon_energy_meV": 72, "huang_rhys_factor": 5.8, "classical_barrier_to_nonradiative_capture_eV": 1.51, "emission_peak_if_radiative_eV": 1.59, "emission_width_at_300_K_eV": 0.43}}, "structure": {"cell": {"a": 4.707, "c": 9.184}, "sites": [["In", "4a", 0, 0, 0], ["Al", "4b", 0, 0, 0.5], ["N", "8d", 0.2985, 0.25, 0.125]], "relaxed_in": "r²SCAN", "starting_structure": "a calculated one from the Alexandria database"}, "ground_state": {"method": "r²SCAN", "program": "our DFT code", "energy_above_hull_meV_per_atom": 35, "magnetic_order": "none"}, "notes_on_the_results": {"notes": ["Aligned by the mean electrostatic potential, HSE06's valence-band top lies 0.59 eV below r²SCAN's, and its conduction-band bottom 0.11 eV above r²SCAN's, whose gap is 1.84 eV with the supercell's settings. Unless it is said below, a deep level stays put while those edges move, so its depth changes by that edge's shift.", "At a charge of −1, with two unpaired electrons and 85% of the atoms' spin on one Ni, it has 4 N at 2.07 Å, where In had 4 N at 2.16 Å. At a charge of 0, with three unpaired electrons and 68% of the atoms' spin on one Ni, it has 4 N at 2.00 Å, where In had 4 N at 2.16 Å. At a charge of +1, with two unpaired electrons and 70% of the atoms' spin on one Ni, it has 4 N at 1.94 Å, where In had 4 N at 2.16 Å. At a charge of +2, with one unpaired electron and 65% of the atoms' spin on one Ni, it has 4 N at 1.90 Å, where In had 4 N at 2.16 Å.", "By these energies the crystal can't form from N₂ at 1000 K and 1 bar (−1.03 eV for N), so, of the growths that its competing phases allow, the one that needs the least of that gas is taken, whether or not it is the best. These energies put the crystal 35 meV per atom above its competing phases of other formulas, so it is taken as level with them, which narrows the chemical potentials' range or fixes them.", "At a charge of +1 the defect can capture an electron from the conduction-band bottom, which frees 2.00 eV. The atoms then move, by 0.9 amu^½ Å in mass-weighted distance, and give 0.42 eV to phonons, so the emission peaks at 1.59 eV. Of that relaxation, 0.14 eV is the correction for the cell's size, mostly for the ions' polarisation beyond it. The motion and its forces are only those within the cell. By the forces that set off that motion, the phonons' mean energy is 72 meV, and so the Huang–Rhys factor is 5.8. That makes the band 0.41 eV wide at half its height in the cold, and 0.43 eV at 300 K. The two states' parabolas cross 1.5 eV up, which is the classical barrier to capture without light. Any error in HSE06's gap passes into these energies. Stiff modes rule the phonons' mean energy, so the Huang–Rhys factor is a lower bound. This isn't the light of a transition within Ni's own d or f shells, which wasn't calculated. In our tests in GaN, this method's emission peaks were 0.15 to 0.9 eV too low.", "Where Ni has a partly filled d or f shell, its levels are less sure, since r²SCAN misplaces such a shell. That near the valence-band top, and at so high a charge, (+2/+1) may not lie in the gap at all, given the error of the correction for the cell's size.", "With the Fermi level at the valence-band top, the formation energy is 8.49 eV at a charge of −2 and 13.04 eV at −3. By these runs those charges are never stable, and in a larger cell the defect may not keep them.", "At a charge of +3, where it isn't stable, the last carriers may be the band's own, which only so small a cell holds near the defect. The level (+2/+1) lies inside r²SCAN's own valence band, and would leave the gap if it moved with that edge to HSE06's. The level (+1/0) lies inside r²SCAN's own valence band, and would leave the gap if it moved with that edge to HSE06's. Only the nearest neighbours are listed, so longer bonds may be left out. HSE06 often makes so wide a gap too narrow, by a few tenths of an eV or, in the widest, by over 2 eV, so levels may lie further from one edge or both than is given, and one just inside the true gap may be missed. The edges' error also passes into the formation energies of charged states, and of those with a shallow or localised carrier.", "The remaining notes are on the crystal's structure and ground state.", "Another structure of this formula, one from the Materials Project in space group Pna2_1, lies 22 meV per atom below the crystal."]}, "run_times": {"this_property": ["Our DFT code, r²SCAN single point (8 atoms, 5×5×5 k-mesh): 5 s on 4 vCPUs (AMD EPYC).", "Our DFT code, HSE06 single point (8 atoms, 5×5×5 k-mesh): 16 s on 16 vCPUs (AMD EPYC).", "Our DFT code, r²SCAN single point with band energies (8 atoms, 6×6×6 k-mesh, bands at 4 k-points): 7 s on 4 vCPUs (AMD EPYC).", "Our DFT code, r²SCAN DFPT Γ-point phonons, permittivity and Born charges with their ground state (8 atoms, 128 k-points, further k-points of its own for the field's response): 21 s on 16 vCPUs (AMD EPYC).", "pydefect, finite-size charge corrections, 38 runs: 2 to 3 s each on 4 vCPUs (AMD EPYC), summing to 79 s.", "Its runs, timed or not, include those on the perfect crystal, and any on an element, but not those behind its hull of competing phases."]}}